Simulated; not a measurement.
{"formula": "Hf3Ni4As4", "space_group": "Pm", "property": "orbital make-up of the electronic states", "method": {"name": "r²SCAN, with Löwdin's projections of the states", "program": "our DFT code", "known_error": "In our tests on 61 crystals, our DFT code and VASP agreed within 0.05 eV on a centre and 1 point on a share nine times in ten, but another choice of orbitals often changes a share by 10 to 60% of itself, and typically moves a centre by 0.1 eV, or by 0.3 for an early metal's d and 0.7 for a metal's p."}, "notes": ["Our DFT code projects the states on free atoms' orbitals, made orthogonal by Löwdin's method, and our own script averages over energy, so counts and shares are approximate.", "A shell's centre is the mean energy of the middle 80% of its filled states, over all its element's atoms, and its marks are the means around their 10% and 90% points. Its count includes its share of the bonds, so a formally empty shell has one too.", "Energies are from the Fermi level, and states are counted down to −12 eV, or −17 for Hf 5d, As 4s and As 4p. A shell may have gaps between its marks, so its centre is a mean and needn't be a level. Weight in a distant band can pull a mark far out, and the centre too.", "Densities of states are of both spins, and are converged to about 5%, except beside narrow peaks and in dips. Those at the Fermi level are averaged over about 0.1 eV, so beside a steep edge they take in its tail.", "The rest of the states lies in shells that aren't named, such as most elements' outer s, or in no orbital, as between the atoms. Most metals' empty p shells aren't projected on, so their neighbours' counts and shares take in part of that weight.", "These states are calculated without spin–orbit coupling, which would split Hf 5d."], "structure": {"cell": {"a": 6.382, "b": 3.789, "c": 7.182, "beta": 90.08}, "sites": [["Hf", "1a", 0, 0, 0], ["Hf", "1a", 0.491, 0, 0.1343], ["Hf", "1b", 0.5443, 0.5, 0.5119], ["Ni", "1a", 0.4032, 0, 0.7605], ["Ni", "1a", 0.877, 0, 0.378], ["Ni", "1b", 0.1729, 0.5, 0.2605], ["Ni", "1b", 0.6562, 0.5, 0.8818], ["As", "1a", 0.2467, 0, 0.4523], ["As", "1a", 0.7853, 0, 0.6952], ["As", "1b", 0.2774, 0.5, 0.9221], ["As", "1b", 0.7887, 0.5, 0.1989]], "relaxed_in": "r²SCAN", "starting_structure": "a calculated one from the Open Quantum Materials Database"}, "values": {"filled_shells": {"Hf 5d": {"electrons_per_atom": 3.2, "centre_eV": -3.38, "lower_mark_eV": null, "upper_mark_eV": -0.8}, "Ni 3d": {"electrons_per_atom": 8.9, "centre_eV": -2.34, "lower_mark_eV": -4.1, "upper_mark_eV": -1.1}, "As 4s": {"electrons_per_atom": 1.5, "centre_eV": -12.41, "lower_mark_eV": -13.4, "upper_mark_eV": -8.5}, "As 4p": {"electrons_per_atom": 3.8, "centre_eV": -4.61, "lower_mark_eV": -6.8, "upper_mark_eV": -1.6}}, "states_at_the_fermi_level_per_eV_per_atom": 0.14, "mean_states_per_eV_per_atom_in_ranges_from_the_fermi_level": {"−1.5 to 0 eV": 0.61, "−0.3 to 0 eV": 0.15, "0 to 0.3 eV": 0.43, "0 to 1.5 eV": 0.45}, "shares_at_the_fermi_level_percent": {"Ni 3d": 39, "Hf 5d": 38, "As 4p": 16, "As 4s": 1, "the rest": 5}, "states_at_the_fermi_level_per_eV_per_atom_of_its_element": {"Hf 5d": 0.2, "Ni 3d": 0.15, "As 4s": 0.006, "As 4p": 0.061}}, "ground_state": {"method": "r²SCAN", "program": "our DFT code", "energy_above_hull_meV_per_atom": 6, "magnetic_order": "none"}, "notes_on_the_results": {"notes": ["Part of Hf 5d lies far down, among the s bands, which pull its lower mark down to −8.9 eV, so that isn't given as a value.", "Within 1.5 eV of the Fermi level the density of states, per eV and atom and averaged over about 0.1 eV, is highest (1.06) at −0.70 eV. Within 1.5 eV of the Fermi level it is lowest (0.12) at −0.05 eV."]}, "run_times": {"this_property": ["Our DFT code, r²SCAN single point with density of states (11 atoms, 270 k-points, 1,683-point k-mesh for the density of states): 3.8 min on 16 vCPUs (Intel Xeon)."]}}